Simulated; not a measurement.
{"subject": "A step of wet etching: the In–N bond of InF₂(H₂O)–NHIn(OH)₂(H₂O), attacked in water by H₃PO₄, with 3 further water molecules", "context": "The cluster is a free molecule that stands for one site of InN, with no lattice to hold it. A metal starts with at most four neighbours here, fewer than it has in many solids, and so may react far more easily than its film. Its levels include its uptake of water, which is taken to be fast, so they aren't like for like with a nonmetal's. It can take up only the case's own few waters, which it shares with any second metal, so it may still have too few. The etchant is met in hot phosphoric acid. Clusters and etchants are crossed systematically, so this needn't be a workable etch, and one step's rate isn't a film's etch rate.", "cluster_smiles": "[OH][In]([OH])(<-[OH2])[NH:2][In:1](<-[OH2])([F])[F]", "etchant_smiles": "[OH:3]P(O)(O)=O", "numbered_atoms": "1 is the centre, 2 leaves it, and 3 or an atom like it attacks. Protons on N, O, S and halogens are free to move, so the names are of the starting forms.", "total_charge": 0, "method": {"search": "A learned potential (OrbMol-v2), with a correction for the solvent that we fitted to DFT, searched at random for the complexes, intermediates and saddles, with protons passing directly or by way of the other molecules. It kept only paths on which the named etchant breaks the named bond, though a water may bind the centre too, and which leave the cluster's other bonds whole. So an attack by another of the molecules, on another bond or on a capping group may be faster. It also left out structures with a further bridge to a metal, which can be much lower. Most of that search ran on a quicker network that we taught to copy the potential, which then refined the lowest. A second search tried more of the waters on each metal, and other ways of sharing them and their protons, at the minima and saddles of the likelier paths, and a third did so again at those that then seemed to decide the barrier. DFT converged those that seemed clearly lower, and ωB97M-V chose among them. B3LYP-D4 binds each of a metal's ligands about 10 kJ/mol more weakly than ωB97M-V. That, and its liking for H₃O⁺, were then allowed for in choosing those forms, the paths and the side wells. All structures are closed shells, so no path by way of radicals, or of the solid's own electrons and holes, was searched.", "structures_and_vibrations": "B3LYP-D4 in PySCF, in a C-PCM continuum of water with SMD's radii (but at least 2 Å for metals), then converged the lowest candidates, followed each saddle downhill to both its ends by relaxations in short steps, and gave the vibrations, by differences of its forces. Its basis is def2-SVP on H to F, and def2-TZVP on heavier atoms without the main groups' f functions, with diffuse functions on N, chalcogens and halogens. Every structure, vibration and energy here is from DFT or beyond. ", "energies": "Final energies are single points by PySCF, in the def2-TZVPD basis with density fitting, in SMD's continuum of water at 25 °C, with SMD18's radii for Br and I and at least 2 Å for each metal. Elements past Kr have def2's scalar-relativistic core potentials, and there is no other relativity, no spin–orbit coupling and no counterpoise correction. The second continuum is C-PCM, with 1.2 times the van der Waals radii (1.32 Å for H, and at least 2.4 Å for metals) and no surface tensions. The values in a vacuum are on the same structures. There most ions with two or more negative charges don't bind their last electrons, which only the basis holds in. CCSD(T) is a composite estimate of its basis limit in a vacuum, with ωB97M-V's solvation energy added: Hartree–Fock in quadruple zeta, MP2's correlation extrapolated from triple and quadruple zeta (both by PySCF), and Psi4's DLPNO-CCSD(T) less its local MP2 in triple zeta, with its normal cut-offs, but for a tight one on pairs and looser ones on triples. The bases are jun-cc-pV(n+d)Z for H, B to F and Al to Cl, cc-pwCVnZ for the d block, and aug-cc-pwCVnZ less its highest diffuse shell for the heavier p block, with core potentials from Cu on. The d block's outer cores and the heavier p block's d shells are correlated, and other cores are frozen. On 14 small reactions of ours, the local approximation was 0.014 eV (0.6% of their mean size) from canonical CCSD(T) on average, and at most 0.04 eV (3%), and bound every complex a little too weakly.", "charges_and_bond_orders": "Charges, Wiberg's bond orders (both in intrinsic atomic orbitals) and frontier levels are ωB97M-V's in SMD. Atoms are numbered by their lines in that point's own structure, and angles are in degrees.", "free_energies": "A free energy adds to each method's energy the zero-point and thermal terms of a rigid rotor and harmonic oscillator, with Grimme's free-rotor entropy for soft modes, at 1 mol/L. Each state is the lowest arrangement that was found for it, with no symmetry number or entropy of conformers, so values are for one bond. Changes of conformer and of hydrogen bonds, the moves of protons away from an intermediate's centre or within the reactants' and products' complexes, and a metal's uptake of water are all taken to be fast.", "barriers_and_rates": "The barrier is the largest rise in free energy along the path, from the separate reactants, their complex, or any intermediate that is reached before that rise's top. B3LYP-D4, with estimated thermal terms, judges which minima off the path are so reached. But where such a minimum seemed deep enough to raise the barrier, and its way in lay within about 30 kJ/mol of that top, ωB97M-V at 25 °C settles it for all methods. Every method's barrier is along the path that is lowest by ωB97M-V, which needn't be its own lowest. Rates are Eyring's, with no tunnelling or recrossing. The continuum is that of pure water at 25 °C at every temperature, which is a rough stand-in for a hot or concentrated bath, and its own entropy is counted in the energy. Bringing molecules together costs a gas's entropy here, so a barrier from the separate reactants probably grows too fast with temperature, by roughly 15 kJ/mol in 100 K, and these rates give no reliable activation energy."}, "known_errors": "These calculations missed their check against measurements, in every method. On 31 measured rates of molecules in water, ωB97M-V's barriers are 13 kJ/mol (17%) off on average, which is over a hundredfold in rate. It orders 49 of 53 clearly different pairs of molecules' rates rightly, but its differences are about as far off as the measured ones are large. Against 19 etch rates of Si, Ge and their compounds, each taken as one site's barrier, it's 27 kJ/mol (30%) off, and orders only 16 of 21 clear pairs rightly, so it doesn't predict selectivities. Its 22 activation energies are 30 kJ/mol (51%) too low on average. No molecule tested an oxidation, fluoride's attack on Si, or any bond of Si or Ge but Si–O, and nothing tested HfO₂, ZrO₂, a low-k film or any III–V compound but AlN. For metals, ωB97M-V's barriers are 15 kJ/mol (29%) too low on average for eight exchanges on dissolved Al and Ga. Against nine etch rates of metals' oxides they are 44 (54%) too low, and order only 8 of 14 clear pairs rightly. In our own tests, three new searches in place of the one, with an earlier and less thorough way of following them up, moved 102 barriers by 4 kJ/mol (6%) on average, 13 of them by over 10, and by at most 26. Converging and vibrating the structures again in a triple-zeta basis on every atom moved 21 smaller cases' barriers by 1.2 kJ/mol (1.4%) on average, and by at most 4. The forces leave out the grid's response. Adding it, on a finer grid, moved 34 structures' free energies by 0.3 kJ/mol on average (0.4% of a typical barrier), and by at most 3.", "separate_reactants": {"about": "The zero of every level is the cluster alone at 1 mol/L, and the etchant together with its waters at 1 mol/L, each in the continuum. The cluster's form has NH₂(In)(In) and OH(In) in place of the named form's NH(In)(In) and OH₂(In), since none was found that is clearly lower by ωB97M-V. Its metal has taken up no more water there, so the other levels include any that it then binds.", "cluster": {"centre": "In6", "centre's_charge": 1.72, "centre's_neighbours": [{"atoms": "In6–N5", "group": "NH₂(In), which leaves", "length_ang": 2.15, "bond_order": 0.51, "charge": -1.01, "hydrogen_bonds_accepted": 0}, {"atoms": "In6–O7", "group": "OH", "length_ang": 2.069, "bond_order": 0.52, "charge": -0.91, "hydrogen_bonds_accepted": 1, "angle_from_the_leaving_atom": 108}, {"atoms": "In6–F8", "group": "F", "length_ang": 2.031, "bond_order": 0.48, "charge": -0.7, "hydrogen_bonds_accepted": 0, "angle_from_the_leaving_atom": 112}, {"atoms": "In6–F9", "group": "F", "length_ang": 2.032, "bond_order": 0.48, "charge": -0.7, "hydrogen_bonds_accepted": 0, "angle_from_the_leaving_atom": 111}], "highest_filled_eV": -10.791, "lowest_empty_eV": -0.163, "imaginary_modes_counted_as_real_per_cm": ["11i"]}, "etchant_with_its_waters": {"molecules": "H₃PO₄ + 3 H₂O", "highest_filled_eV": -11.023, "imaginary_modes_counted_as_real_per_cm": ["14i"]}}, "mechanism": "binding first: the metal takes a new group, beside its waters or in place of one, and the bond breaks afterwards", "lowest_path_found": [{"point": "the reactants' complex", "molecules": "In₂H₁₄NO₇F₂⁺ + H₂PO₄⁻", "free_energy_at_25_C_kJ_per_mol": {"ωB97M-V": -93.1, "PBE0-D3(BJ)": -80.9, "r²SCAN-D4": -105.1, "LC-ωPBE-D3(BJ)": -85.2, "ωB97M-V in C-PCM": -109.5}, "energy_without_thermal_terms_by_ωB97M-V_kJ_per_mol": -183.8, "centre": "In6", "centre's_charge": 1.61, "centre's_neighbours": [{"atoms": "In6–N5", "group": "NH₂(In), which leaves", "length_ang": 2.184, "bond_order": 0.45, "charge": -1.01, "hydrogen_bonds_accepted": 0}, {"atoms": "In6–O7", "group": "OH₂", "length_ang": 2.269, "bond_order": 0.28, "charge": -0.74, "hydrogen_bonds_accepted": 0, "angle_from_the_leaving_atom": 86}, {"atoms": "In6–F8", "group": "F", "length_ang": 2.123, "bond_order": 0.36, "charge": -0.68, "hydrogen_bonds_accepted": 1, "angle_from_the_leaving_atom": 89}, {"atoms": "In6–F9", "group": "F", "length_ang": 2.055, "bond_order": 0.45, "charge": -0.71, "hydrogen_bonds_accepted": 0, "angle_from_the_leaving_atom": 169}, {"atoms": "In6–O15", "group": "OH₂", "length_ang": 2.22, "bond_order": 0.32, "charge": -0.75, "hydrogen_bonds_accepted": 0, "angle_from_the_leaving_atom": 102}, {"atoms": "In6–O16", "group": "OH₂", "length_ang": 2.32, "bond_order": 0.25, "charge": -0.71, "hydrogen_bonds_accepted": 0, "angle_from_the_leaving_atom": 88}]}, {"point": "saddle 1", "what": "Between the two ends of its descents, In6–O12 forms.", "unstable_mode_per_cm": "77i", "that_mode_mostly_changes": ["In6–O12"], "free_energy_at_25_C_kJ_per_mol": {"ωB97M-V": -76.5, "PBE0-D3(BJ)": -64.1, "r²SCAN-D4": -90.2, "LC-ωPBE-D3(BJ)": -69.1, "ωB97M-V in C-PCM": -86.9}, "energy_without_thermal_terms_by_ωB97M-V_kJ_per_mol": -162.9, "centre": "In6", "centre's_charge": 1.64, "centre's_neighbours": [{"atoms": "In6–N5", "group": "NH₂(In), which leaves", "length_ang": 2.152, "bond_order": 0.51, "charge": -0.99, "hydrogen_bonds_accepted": 0}, {"atoms": "In6–O7", "group": "OH₂", "length_ang": 2.231, "bond_order": 0.31, "charge": -0.76, "hydrogen_bonds_accepted": 0, "angle_from_the_leaving_atom": 92}, {"atoms": "In6–F8", "group": "F", "length_ang": 2.108, "bond_order": 0.37, "charge": -0.67, "hydrogen_bonds_accepted": 1, "angle_from_the_leaving_atom": 96}, {"atoms": "In6–F9", "group": "F", "length_ang": 2.044, "bond_order": 0.47, "charge": -0.71, "hydrogen_bonds_accepted": 0, "angle_from_the_leaving_atom": 118}, {"atoms": "In6–O12", "group": "O(P)", "length_ang": 2.91, "bond_order": 0.08, "charge": -1.01, "hydrogen_bonds_accepted": 2, "angle_from_the_leaving_atom": 80}, {"atoms": "In6–O15", "group": "OH₂", "length_ang": 2.209, "bond_order": 0.32, "charge": -0.74, "hydrogen_bonds_accepted": 0, "angle_from_the_leaving_atom": 137}]}, {"point": "intermediate 1", "what": "an intermediate with the bond whole, and a new group other than water on the metal", "molecules": "In₂H₁₆PNO₁₁F₂", "free_energy_at_25_C_kJ_per_mol": {"ωB97M-V": -110.0, "PBE0-D3(BJ)": -87.9, "r²SCAN-D4": -119.1, "LC-ωPBE-D3(BJ)": -97.9, "ωB97M-V in C-PCM": -127.2}, "energy_without_thermal_terms_by_ωB97M-V_kJ_per_mol": -194.5, "centre": "In6", "centre's_charge": 1.59, "centre's_neighbours": [{"atoms": "In6–N5", "group": "NH₂(In), which leaves", "length_ang": 2.192, "bond_order": 0.45, "charge": -1.0, "hydrogen_bonds_accepted": 0}, {"atoms": "In6–O7", "group": "OH₂", "length_ang": 2.3, "bond_order": 0.26, "charge": -0.71, "hydrogen_bonds_accepted": 0, "angle_from_the_leaving_atom": 173}, {"atoms": "In6–F8", "group": "F", "length_ang": 2.12, "bond_order": 0.36, "charge": -0.67, "hydrogen_bonds_accepted": 1, "angle_from_the_leaving_atom": 96}, {"atoms": "In6–F9", "group": "F", "length_ang": 2.074, "bond_order": 0.43, "charge": -0.73, "hydrogen_bonds_accepted": 0, "angle_from_the_leaving_atom": 100}, {"atoms": "In6–O12", "group": "O(P)", "length_ang": 2.189, "bond_order": 0.34, "charge": -1.01, "hydrogen_bonds_accepted": 1, "angle_from_the_leaving_atom": 91}, {"atoms": "In6–O15", "group": "OH₂", "length_ang": 2.265, "bond_order": 0.28, "charge": -0.76, "hydrogen_bonds_accepted": 0, "angle_from_the_leaving_atom": 94}]}, {"point": "saddle 2", "what": "Between the two ends of its descents, In6–N5 breaks and H24 moves from O7 to N5.", "unstable_mode_per_cm": "157i", "that_mode_mostly_changes": ["N5–In6", "N5–H24"], "free_energy_at_25_C_kJ_per_mol": {"ωB97M-V": -28.0, "PBE0-D3(BJ)": -18.8, "r²SCAN-D4": -41.5, "LC-ωPBE-D3(BJ)": -16.6, "ωB97M-V in C-PCM": -35.2}, "energy_without_thermal_terms_by_ωB97M-V_kJ_per_mol": -121.4, "centre": "In6", "centre's_charge": 1.64, "centre's_neighbours": [{"atoms": "In6–N5", "group": "NH₂(In), which leaves", "length_ang": 3.024, "bond_order": 0.1, "charge": -1.01, "hydrogen_bonds_accepted": 1}, {"atoms": "In6–O7", "group": "OH₂", "length_ang": 2.233, "bond_order": 0.29, "charge": -0.73, "hydrogen_bonds_accepted": 0, "angle_from_the_leaving_atom": 60}, {"atoms": "In6–F8", "group": "F", "length_ang": 2.068, "bond_order": 0.41, "charge": -0.65, "hydrogen_bonds_accepted": 1, "angle_from_the_leaving_atom": 77}, {"atoms": "In6–F9", "group": "F", "length_ang": 2.039, "bond_order": 0.47, "charge": -0.71, "hydrogen_bonds_accepted": 0, "angle_from_the_leaving_atom": 153}, {"atoms": "In6–O12", "group": "O(P)", "length_ang": 2.091, "bond_order": 0.45, "charge": -1.03, "hydrogen_bonds_accepted": 0, "angle_from_the_leaving_atom": 77}, {"atoms": "In6–O15", "group": "OH₂", "length_ang": 2.202, "bond_order": 0.34, "charge": -0.74, "hydrogen_bonds_accepted": 0, "angle_from_the_leaving_atom": 112}], "other_changing_bonds": [{"atoms": "N5–H24", "length_ang": 1.77, "bond_order": 0.11}]}, {"point": "the products' complex", "molecules": "InH₇PO₇F₂⁻ + InH₉NO₄⁺", "free_energy_at_25_C_kJ_per_mol": {"ωB97M-V": -129.0, "PBE0-D3(BJ)": -110.3, "r²SCAN-D4": -142.8, "LC-ωPBE-D3(BJ)": -120.4, "ωB97M-V in C-PCM": -146.9}, "energy_without_thermal_terms_by_ωB97M-V_kJ_per_mol": -218.3, "centre": "In6", "centre's_charge": 1.62, "centre's_neighbours": [{"atoms": "In6–N5", "group": "NH₃(In), which leaves", "length_ang": 4.009, "bond_order": 0, "charge": -0.8, "hydrogen_bonds_accepted": 0}, {"atoms": "In6–O7", "group": "OH₂", "length_ang": 2.195, "bond_order": 0.33, "charge": -0.75, "hydrogen_bonds_accepted": 0}, {"atoms": "In6–F8", "group": "F", "length_ang": 2.104, "bond_order": 0.37, "charge": -0.66, "hydrogen_bonds_accepted": 1}, {"atoms": "In6–F9", "group": "F", "length_ang": 2.053, "bond_order": 0.46, "charge": -0.71, "hydrogen_bonds_accepted": 0}, {"atoms": "In6–O12", "group": "O(P)", "length_ang": 2.158, "bond_order": 0.37, "charge": -1.01, "hydrogen_bonds_accepted": 0}, {"atoms": "In6–O15", "group": "OH₂", "length_ang": 2.249, "bond_order": 0.29, "charge": -0.75, "hydrogen_bonds_accepted": 0}, {"atoms": "In6–O16", "group": "OH₂", "length_ang": 2.279, "bond_order": 0.28, "charge": -0.72, "hydrogen_bonds_accepted": 0}]}], "barrier": {"at_25_C_kJ_per_mol": {"ωB97M-V": 85.9, "PBE0-D3(BJ)": 74.2, "r²SCAN-D4": 81.7, "LC-ωPBE-D3(BJ)": 83.9, "ωB97M-V in C-PCM": 95.8}, "range_over_the_methods_kJ_per_mol": 21.6, "that_range_as_percent_of_ωB97M-V's_barrier": 25, "by_ωB97M-V_it_runs": "from intermediate 2, a side well that is reached more easily than that top, to saddle 2", "its_parts_by_ωB97M-V_kJ_per_mol": {"energy_in_a_vacuum": 33.9, "the_continuum": 42.4, "zero_point_energy": 3.2, "thermal_enthalpy": -5.9, "minus_T_times_entropy": 12.3}, "the_same_rise_by_the_structures'_B3LYP-D4_kJ_per_mol": 70.0}, "rates": [{"celsius": 25, "barrier_by_ωB97M-V_kJ_per_mol": 85.9, "log10_of_the_rate_per_second_with_1_mol_per_L_of_etchant": {"ωB97M-V": -2.3, "PBE0-D3(BJ)": -0.2, "r²SCAN-D4": -1.5, "LC-ωPBE-D3(BJ)": -1.9, "ωB97M-V in C-PCM": -4.0}}, {"celsius": 80, "barrier_by_ωB97M-V_kJ_per_mol": 87.8, "log10_of_the_rate_per_second_with_1_mol_per_L_of_etchant": {"ωB97M-V": -0.1, "PBE0-D3(BJ)": 1.6, "r²SCAN-D4": 0.5, "LC-ωPBE-D3(BJ)": 0.2, "ωB97M-V in C-PCM": -1.6}}, {"celsius": 160, "barrier_by_ωB97M-V_kJ_per_mol": 90.7, "log10_of_the_rate_per_second_with_1_mol_per_L_of_etchant": {"ωB97M-V": 2.0, "PBE0-D3(BJ)": 3.4, "r²SCAN-D4": 2.5, "LC-ωPBE-D3(BJ)": 2.3, "ωB97M-V in C-PCM": 0.8}}], "other_minima": [{"point": "intermediate 2", "what": "an intermediate with the bond whole, and a new group other than water on the metal", "molecules": "In₂H₁₄PNO₁₀F₂ + H₂O", "free_energy_at_25_C_kJ_per_mol": {"ωB97M-V": -113.9, "PBE0-D3(BJ)": -93.0, "r²SCAN-D4": -123.2, "LC-ωPBE-D3(BJ)": -100.5, "ωB97M-V in C-PCM": -131.0}, "energy_without_thermal_terms_by_ωB97M-V_kJ_per_mol": -197.7, "centre": "In6", "centre's_charge": 1.58, "centre's_neighbours": [{"atoms": "In6–N5", "group": "NH₂(In), which leaves", "length_ang": 2.182, "bond_order": 0.46, "charge": -0.99, "hydrogen_bonds_accepted": 0}, {"atoms": "In6–O7", "group": "OH₂", "length_ang": 2.284, "bond_order": 0.27, "charge": -0.71, "hydrogen_bonds_accepted": 0, "angle_from_the_leaving_atom": 90}, {"atoms": "In6–F8", "group": "F", "length_ang": 2.106, "bond_order": 0.38, "charge": -0.67, "hydrogen_bonds_accepted": 1, "angle_from_the_leaving_atom": 90}, {"atoms": "In6–F9", "group": "F", "length_ang": 2.081, "bond_order": 0.41, "charge": -0.67, "hydrogen_bonds_accepted": 1, "angle_from_the_leaving_atom": 172}, {"atoms": "In6–O12", "group": "O(P)", "length_ang": 2.262, "bond_order": 0.31, "charge": -1.07, "hydrogen_bonds_accepted": 0, "angle_from_the_leaving_atom": 89}, {"atoms": "In6–O13", "group": "O(P)", "length_ang": 2.259, "bond_order": 0.29, "charge": -1.02, "hydrogen_bonds_accepted": 1, "angle_from_the_leaving_atom": 97}]}, {"point": "intermediate 3", "what": "an intermediate with the bond whole, and a new group other than water on the metal", "molecules": "In₂H₁₄PNO₁₀F₂ + H₂O", "free_energy_at_25_C_kJ_per_mol": {"ωB97M-V": -92.8, "PBE0-D3(BJ)": -74.8, "r²SCAN-D4": -102.2, "LC-ωPBE-D3(BJ)": -81.7, "ωB97M-V in C-PCM": -110.3}, "energy_without_thermal_terms_by_ωB97M-V_kJ_per_mol": -176.2, "centre": "In6", "centre's_charge": 1.6, "centre's_neighbours": [{"atoms": "In6–N5", "group": "NH₂(In), which leaves", "length_ang": 2.183, "bond_order": 0.47, "charge": -0.99, "hydrogen_bonds_accepted": 0}, {"atoms": "In6–O7", "group": "OH₂", "length_ang": 2.223, "bond_order": 0.32, "charge": -0.73, "hydrogen_bonds_accepted": 0, "angle_from_the_leaving_atom": 177}, {"atoms": "In6–F8", "group": "F", "length_ang": 2.062, "bond_order": 0.45, "charge": -0.72, "hydrogen_bonds_accepted": 0, "angle_from_the_leaving_atom": 96}, {"atoms": "In6–F9", "group": "F", "length_ang": 2.097, "bond_order": 0.38, "charge": -0.67, "hydrogen_bonds_accepted": 1, "angle_from_the_leaving_atom": 93}, {"atoms": "In6–O12", "group": "O(P)", "length_ang": 2.192, "bond_order": 0.32, "charge": -1.02, "hydrogen_bonds_accepted": 1, "angle_from_the_leaving_atom": 94}, {"atoms": "In6–O13", "group": "OH(P)", "length_ang": 2.496, "bond_order": 0.17, "charge": -0.84, "hydrogen_bonds_accepted": 0, "angle_from_the_leaving_atom": 88}]}], "net_reaction": {"about": "That bond's reaction with the neutral reagent, between separate molecules in the continuum with no explicit water, each at 1 mol/L but for water, which is pure. The form of [OH][In]([OH])(<-[OH2])[NH][In](<-[OH2])([F])[F] that is used has NH₂(In)(In) and OH(In) in place of the named form's NH(In)(In) and OH₂(In), since none was found that is clearly lower by ωB97M-V. The form of [NH2][In]([OH])([OH])<-[OH2] that is used has NH₃(In) and OH(In) in place of the named form's NH₂(In) and OH₂(In), since none was found that is clearly lower by ωB97M-V. Against eight measured equilibria, ωB97M-V's net reactions are 28 kJ/mol (109%) too favourable for the four in which HF replaces a borate's OH, and 6 (47%) off on average for the rest.", "smiles": "O=P(O)(O)O + [OH][In]([OH])(<-[OH2])[NH][In](<-[OH2])([F])[F] >> O=P(O)(O)[O][In](<-[OH2])([F])[F] + [NH2][In]([OH])([OH])<-[OH2]", "free_energy_at_25_C_kJ_per_mol": {"ωB97M-V": -24.7, "PBE0-D3(BJ)": -20.0, "r²SCAN-D4": -23.3, "LC-ωPBE-D3(BJ)": -24.8, "CCSD(T)": -26.5, "ωB97M-V in C-PCM": -21.7}, "energy_without_thermal_terms_by_ωB97M-V_kJ_per_mol": -22.0}, "other_saddles_or_held_points": {"about": "These are the structures' own B3LYP-D4 energies, with no thermal terms, above the reactants' complex. None is on the paths above.", "list": [{"between": ["intermediate 2", "intermediate 1"], "is_a_saddle": true, "energy_kJ_per_mol": 1.4, "changing_bonds_ang": ["In–O 2.75"]}, {"between": ["intermediate 3", "intermediate 1"], "is_a_saddle": true, "energy_kJ_per_mol": 27.1, "changing_bonds_ang": ["In–O 2.79"]}, {"between": ["the products' complex", "intermediate 2"], "is_a_saddle": true, "energy_kJ_per_mol": 72.3, "changing_bonds_ang": ["N–In 3.00", "N–H 1.71"]}, {"between": ["the products' complex", "intermediate 3"], "is_a_saddle": true, "energy_kJ_per_mol": 98.3, "changing_bonds_ang": ["N–In 3.17"]}]}, "starts_in_the_search": 9658, "series": ["MF₂(H₂O)–NHM(OH)₂(H₂O), in which what changes is the element M", "InF₂(H₂O)–NHIn(OH)₂(H₂O) with each etchant"], "structures_ang": {"the separate cluster": ["O 0.804 2.927 0.760", "In -0.358 1.436 -0.021", "O -2.125 1.765 -0.997", "O 0.964 0.552 -1.537", "N -0.626 -0.215 1.356", "In 0.046 -2.155 0.717", "O 1.174 -1.918 -1.001", "F -1.500 -3.438 0.417", "F 1.169 -3.042 2.159", "H 0.488 3.785 0.436", "H -2.077 2.602 -1.483", "H -1.624 -0.281 1.587", "H 1.851 0.950 -1.537", "H -0.151 0.016 2.237", "H 0.877 -2.516 -1.705", "H 1.088 -0.467 -1.388"], "the reactants' complex": ["O -2.524 -2.407 -2.260", "In -1.403 -1.226 -1.018", "O -0.608 -2.032 0.750", "O -3.309 -0.700 0.201", "N -1.028 0.891 -1.123", "In -0.632 1.889 0.779", "O 1.507 2.080 0.047", "F -2.649 1.535 1.340", "F -0.232 3.161 2.342", "O 1.912 -2.509 0.745", "P 2.717 -1.143 0.746", "O 2.557 -0.396 2.037", "O 4.241 -1.632 0.680", "O 2.362 -0.357 -0.508", "O -0.079 0.182 2.086", "O -1.218 3.883 -0.252", "O 0.599 -1.510 -2.091", "H -1.973 -2.714 -2.996", "H -1.186 -2.701 1.147", "H -3.155 0.169 0.676", "H -4.096 -0.570 -0.351", "H -0.254 1.070 -1.769", "H 2.104 2.449 0.717", "H 1.877 1.171 -0.180", "H 0.892 -2.380 0.739", "H -0.868 3.992 -1.153", "H 0.846 -2.444 -2.188", "H 0.909 0.078 2.170", "H -0.371 -0.688 1.676", "H -0.905 4.658 0.243", "H 4.494 -2.046 -0.163", "H 1.321 -1.092 -1.527", "H -1.848 1.341 -1.540"], "saddle 1": ["O -2.638 -1.967 -2.176", "In -1.555 -0.502 -1.199", "O -0.488 -1.937 0.164", "O -3.161 -0.264 0.413", "N -0.630 1.284 -0.350", "In -0.085 1.405 1.728", "O 1.788 2.512 1.236", "F -1.692 0.247 2.450", "F -0.719 3.037 2.783", "O 2.424 -0.967 -1.559", "P 2.789 -0.496 -0.167", "O 1.662 -0.753 0.856", "O 4.031 -1.467 0.245", "O 3.282 0.943 -0.078", "O 1.212 0.284 3.121", "O -2.713 0.938 -2.618", "O 0.149 -0.575 -2.680", "H -2.323 -2.839 -1.894", "H 0.409 -1.536 0.441", "H -3.704 -1.063 0.517", "H -2.697 -0.116 1.289", "H 0.218 1.480 -0.891", "H 2.265 2.808 2.027", "H 2.435 1.898 0.714", "H -0.291 -2.781 -0.272", "H -3.095 1.720 -2.187", "H 0.034 -1.294 -3.322", "H 1.600 -0.306 2.398", "H 0.730 -0.294 3.736", "H -3.457 0.499 -3.064", "H 4.421 -1.237 1.104", "H 1.054 -0.732 -2.230", "H -1.257 2.073 -0.537"], "intermediate 1": ["O -2.427 -1.896 -2.658", "In -1.359 -0.491 -1.591", "O -2.176 0.911 -3.276", "O 0.633 -0.913 -2.581", "N -0.481 1.284 -0.720", "In 0.014 1.254 1.415", "O 0.730 1.056 3.593", "F -1.714 0.188 2.026", "F -0.852 3.038 2.022", "O 2.473 -1.461 -0.851", "P 2.579 -0.823 0.515", "O 1.174 -0.582 1.148", "O 3.269 -1.974 1.428", "O 3.429 0.431 0.596", "O 1.931 2.429 1.140", "O -0.673 -2.028 -0.046", "O -3.097 -0.092 -0.124", "H -2.329 -2.757 -2.227", "H -2.426 0.431 -4.083", "H 1.360 -1.128 -1.900", "H 0.588 -1.675 -3.179", "H 0.379 1.496 -1.235", "H 0.037 1.222 4.254", "H 1.066 0.164 3.786", "H -1.567 1.611 -3.568", "H 0.047 -1.586 0.495", "H -2.678 -0.018 0.785", "H 2.633 1.716 0.941", "H 2.205 2.869 1.960", "H -1.383 -2.241 0.580", "H 3.453 -1.680 2.335", "H -3.727 -0.828 -0.079", "H -1.109 2.073 -0.900"], "saddle 2": ["O 2.475 -0.248 1.064", "In 1.439 -0.993 -0.885", "O 3.305 -1.397 -1.634", "O 0.270 -1.347 -2.816", "N 0.049 -2.099 0.251", "In -1.279 0.101 1.846", "O -1.751 -2.038 2.280", "F 0.557 -0.108 2.774", "F -2.459 0.777 3.365", "O -3.902 1.001 -1.630", "P -2.417 0.467 -1.278", "O -2.514 -0.087 0.169", "O -1.451 1.651 -1.327", "O -2.158 -0.612 -2.298", "O -0.692 2.106 1.152", "O 1.109 1.109 -1.387", "O 1.982 2.464 0.801", "H 3.217 -0.805 1.347", "H 3.222 -1.809 -2.508", "H -0.688 -1.049 -2.660", "H 0.599 -0.818 -3.561", "H -0.561 -2.565 -0.428", "H -1.415 -2.347 3.139", "H -1.089 -2.334 1.586", "H 0.610 -2.848 0.671", "H 1.803 -0.255 1.805", "H 2.500 1.682 1.080", "H 0.283 2.284 1.143", "H -0.980 2.121 0.191", "H 0.124 1.323 -1.434", "H 1.484 1.725 -0.711", "H -4.214 1.704 -1.037", "H 2.543 3.244 0.929"], "the products' complex": ["O 2.453 1.008 -0.636", "In 1.838 -0.960 -0.950", "O 3.305 -2.057 -1.920", "O 0.910 -0.171 -2.912", "N 0.011 -2.211 -0.929", "In -1.384 1.501 -0.335", "O 0.461 2.534 -0.923", "F -1.448 0.228 -2.008", "F -2.609 2.881 -1.234", "O -1.692 -1.193 2.146", "P -0.329 -0.280 2.260", "O -0.139 0.134 0.778", "O -0.643 0.904 3.150", "O 0.794 -1.167 2.745", "O -1.460 2.747 1.536", "O -3.186 0.327 0.416", "O 2.601 -1.686 1.021", "H 2.806 1.116 0.260", "H 3.152 -2.027 -2.876", "H -0.035 0.076 -2.699", "H 1.341 0.643 -3.218", "H -0.792 -1.632 -1.201", "H 0.459 2.846 -1.842", "H 1.303 1.925 -0.810", "H -2.041 -1.480 3.006", "H -0.181 -2.589 0.002", "H 1.901 -1.526 1.747", "H -1.184 2.119 2.286", "H -2.355 3.059 1.747", "H -3.849 0.882 0.860", "H -2.868 -0.314 1.099", "H 2.786 -2.639 1.015", "H 0.074 -2.997 -1.581"], "intermediate 2": ["O 2.740 0.302 1.417", "In 2.071 -0.703 -0.564", "O 3.925 -0.561 -1.451", "O 0.913 -1.345 -2.412", "N 0.381 -1.304 0.643", "In -1.051 0.220 1.269", "O -1.822 -1.173 2.907", "F 0.477 1.241 2.297", "F -2.503 1.485 2.057", "O -3.223 1.409 -1.889", "P -1.987 0.514 -1.427", "O -2.462 -0.489 -0.351", "O -0.993 1.430 -0.637", "O -1.391 -0.094 -2.669", "O 2.884 -2.861 -0.098", "O 1.509 1.389 -1.219", "O -4.262 2.452 0.325", "H 1.940 0.745 1.820", "H 4.024 0.327 -1.825", "H 0.032 -0.861 -2.526", "H 1.414 -1.190 -3.228", "H -0.139 -2.030 0.141", "H -2.317 -0.718 3.610", "H -1.139 -1.696 3.360", "H 0.758 -1.762 1.478", "H 3.405 0.998 1.290", "H -4.212 3.419 0.355", "H 2.225 -3.573 -0.153", "H 3.605 -3.129 -0.692", "H 1.962 2.068 -0.694", "H 0.520 1.503 -1.038", "H -3.670 1.850 -1.103", "H -3.614 2.135 1.005"], "intermediate 3": ["O 0.393 2.117 -1.996", "In 1.955 1.001 -0.783", "O 3.341 2.524 -0.735", "O 0.772 1.901 0.934", "N 0.857 -0.841 -1.084", "In -0.403 -1.588 0.535", "O -1.781 -2.314 2.120", "F -0.474 -3.535 -0.138", "F 1.167 -1.565 1.925", "O -2.031 1.620 -1.187", "P -2.432 0.613 -0.139", "O -1.327 0.359 0.935", "O -2.383 -0.901 -0.821", "O -3.790 0.804 0.479", "O -4.092 -1.088 2.360", "O 3.093 -0.233 0.807", "O 3.183 0.396 -2.682", "H -0.550 1.899 -1.691", "H 3.039 3.201 -0.112", "H 3.387 -0.550 -2.773", "H 1.235 1.823 1.783", "H 1.529 -1.579 -1.313", "H -2.670 -1.838 2.213", "H -1.984 -3.258 2.014", "H 0.275 -0.733 -1.919", "H 0.426 1.906 -2.942", "H -2.493 -0.935 -1.786", "H -4.165 -0.664 3.229", "H -0.080 1.377 1.026", "H 3.580 0.321 1.438", "H 2.428 -0.755 1.341", "H -4.045 -0.340 1.701", "H 4.039 0.854 -2.737"]}, "run_times": ["search by a learned potential (OrbMol-v2) plus a model of solvation (33 atoms): 817 s on 32 vCPUs (AMD EPYC).", "convergence of saddles, with the descents to their ends, by B3LYP-D4 in C-PCM water, in PySCF, 11 runs (33 atoms): 808 to 2,210 s each on 16 vCPUs (AMD EPYC, Intel Xeon).", "relaxation of the lowest candidates by B3LYP-D4 in C-PCM water, in PySCF, 10 runs (33 atoms): 103 to 1,133 s each on 16 vCPUs (AMD EPYC, Intel Xeon).", "search by a learned potential (OrbMol-v2) plus a model of solvation, 11 runs (11 to 33 atoms): 42 to 2,502 s each on 16 vCPUs (AMD EPYC, Intel Xeon).", "vibrations by B3LYP-D4 in C-PCM water, in PySCF, 22 runs (33 atoms): 784 to 1,479 s each on 32 vCPUs (AMD EPYC, Intel Xeon).", "def2-TZVPD single points in PySCF, in four functionals in SMD water, and in ωB97M-V also in C-PCM and a vacuum, 16 runs (33 atoms): 781 to 1,493 s each on 16 vCPUs (AMD EPYC, Intel Xeon).", "relaxation of the lowest candidates by B3LYP-D4 in C-PCM water, in PySCF, 2 runs (13 to 16 atoms): 220 to 458 s each on 8 vCPUs (AMD EPYC, Intel Xeon).", "vibrations by B3LYP-D4 in C-PCM water, in PySCF, 4 runs (13 to 17 atoms): 181 to 270 s each on 16 vCPUs (AMD EPYC).", "relaxation of the lowest candidates by B3LYP-D4 in C-PCM water, in PySCF, 4 runs (8 to 17 atoms): 66 to 276 s each on 4 vCPUs (AMD EPYC, Intel Xeon).", "def2-TZVPD single points in PySCF, in four functionals in SMD water, and in ωB97M-V also in C-PCM and a vacuum, 6 runs (8 to 17 atoms): 131 to 680 s each on 4 vCPUs (AMD EPYC, Intel Xeon).", "search by a learned potential (OrbMol-v2) plus a model of solvation (8 atoms): 161 s on 4 vCPUs (AMD EPYC).", "vibrations by B3LYP-D4 in C-PCM water, in PySCF, 2 runs (8 to 11 atoms): 79 to 174 s each on 4 vCPUs (AMD EPYC)."]}